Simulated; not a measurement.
{"series": "Responses to fields and strains: HfO2 with 2n Lu on cation sites and n anion vacancies, in a cell of 32 formula units, stress-free", "what_changes": "the number n", "about": "These values are gathered from the members' own records, and the series may have further members that aren't given here. A pair of members is compared in the methods that have both. The methods disagree on it if two put it in opposite orders, each by more than any stated margin, and it's otherwise too close to tell if one is within that margin. Signs are counted likewise. A percentage is null where the mean size is within the margin. Agreement between methods doesn't show that they're right.", "quantities": [{"quantity": "the polar phase's mean static permittivity", "methods_and_checks": ["DFT, for one domain at 0 K, from structures that the learned potential PET-MAD proposed. Each functional has its own relaxations. Against measurements, the static permittivity of stress-free cells in r²SCAN+rVV10 had errors of −31 to +145% (8 values) in HfO2 and its alloys and −11 to +27% (6 values) in ZrO2 and its alloys."], "members": [{"member": "n = 0 (Hf32O64)", "r²SCAN+rVV10": 20.9, "r²SCAN": 21.6, "PBEsol": 22.3, "LDA": 21.1, "HSE06": 20.8}, {"member": "n = 1 (Hf30Lu2O63)", "r²SCAN+rVV10": 20.7, "r²SCAN": 21.4, "PBEsol": 22.0, "LDA": 20.9, "HSE06": 20.7}, {"member": "n = 2 (Hf28Lu4O62)", "r²SCAN+rVV10": 21.9, "r²SCAN": 22.1, "PBEsol": 23.6, "LDA": 22.7, "HSE06": 21.7}, {"member": "n = 3 (Hf26Lu6O61)", "note": "In every method the polar cell lies 38 to 39% of the way from the pure phase to the tetragonal phase, so its piezoelectric constants can be far from an undistorted one's. Of two searches for the stress-free polar phase, before any neutral vacancy was added, the less distorted cell was kept, which lay 39% of the way to another phase or variant. The other, at 44%, was 16 meV per formula unit lower in r²SCAN+rVV10.", "r²SCAN+rVV10": 23.8, "r²SCAN": 23.6, "PBEsol": 25.1, "HSE06": 22.7}], "agreement": {"margin": 0.2, "all methods": {"on_each_member's_sign": {"agree": 4, "disagree": 0}, "on_each_pair's_order": {"agree": 5, "disagree": 0, "too_close_to_tell": 1}}, "r²SCAN against r²SCAN+rVV10": {"on_each_member's_sign": {"agree": 4, "disagree": 0}, "on_each_pair's_order": {"agree": 5, "disagree": 0, "too_close_to_tell": 1}, "mean_difference": 0.35, "mean_absolute_difference_as_percent_of_the_mean_size": 2.1, "mean_absolute_difference_in_changes_between_members_as_percent_of_their_mean_size": 31.1}, "PBEsol against r²SCAN+rVV10": {"on_each_member's_sign": {"agree": 4, "disagree": 0}, "on_each_pair's_order": {"agree": 5, "disagree": 0, "too_close_to_tell": 1}, "mean_difference": 1.43, "mean_absolute_difference_as_percent_of_the_mean_size": 6.5, "mean_absolute_difference_in_changes_between_members_as_percent_of_their_mean_size": 12.6}, "HSE06 against r²SCAN+rVV10": {"on_each_member's_sign": {"agree": 4, "disagree": 0}, "on_each_pair's_order": {"agree": 5, "disagree": 0, "too_close_to_tell": 1}, "mean_difference": -0.35, "mean_absolute_difference_as_percent_of_the_mean_size": 1.6, "mean_absolute_difference_in_changes_between_members_as_percent_of_their_mean_size": 33.0}, "LDA against r²SCAN+rVV10": {"on_each_member's_sign": {"agree": 3, "disagree": 0}, "on_each_pair's_order": {"agree": 2, "disagree": 0, "too_close_to_tell": 1}, "mean_difference": 0.4, "mean_absolute_difference_as_percent_of_the_mean_size": 1.9, "mean_absolute_difference_in_changes_between_members_as_percent_of_their_mean_size": 50.0}}}, {"quantity": "the polar phase's e33, in C/m²", "methods_and_checks": ["DFT, for one domain at 0 K, from structures that the learned potential PET-MAD proposed. Each functional has its own relaxations. Signs are for an axis along the polarisation, as counted from the fluorite structure. This quantity wasn't checked against measurements in HfO2 or ZrO2."], "members": [{"member": "n = 0 (Hf32O64)", "r²SCAN+rVV10": -1.4, "r²SCAN": -1.27, "PBEsol": -1.34, "LDA": -1.47, "HSE06": -1.3}, {"member": "n = 1 (Hf30Lu2O63)", "r²SCAN+rVV10": -1.28, "r²SCAN": -1.15, "PBEsol": -1.21, "LDA": -1.34, "HSE06": -1.16}, {"member": "n = 2 (Hf28Lu4O62)", "r²SCAN": -0.6, "PBEsol": -0.54, "LDA": -0.71, "HSE06": -0.52}, {"member": "n = 3 (Hf26Lu6O61)", "note": "In every method the polar cell lies 38 to 39% of the way from the pure phase to the tetragonal phase, so its piezoelectric constants can be far from an undistorted one's. Of two searches for the stress-free polar phase, before any neutral vacancy was added, the less distorted cell was kept, which lay 39% of the way to another phase or variant. The other, at 44%, was 16 meV per formula unit lower in r²SCAN+rVV10.", "r²SCAN": 0.15, "PBEsol": 0.19, "HSE06": 0.19}]}, {"quantity": "the polar phase's d33 with its plane clamped, in pm/V", "methods_and_checks": ["DFT, for one domain at 0 K, from structures that the learned potential PET-MAD proposed. Each functional has its own relaxations. Signs are for an axis along the polarisation, as counted from the fluorite structure. This quantity wasn't checked against measurements in HfO2 or ZrO2."], "members": [{"member": "n = 0 (Hf32O64)", "r²SCAN+rVV10": -3.42, "r²SCAN": -3.1, "PBEsol": -3.42, "LDA": -3.64, "HSE06": -3.11}, {"member": "n = 1 (Hf30Lu2O63)", "r²SCAN+rVV10": -3.21, "r²SCAN": -2.88, "PBEsol": -3.18, "LDA": -3.39, "HSE06": -2.86}, {"member": "n = 2 (Hf28Lu4O62)", "r²SCAN": -1.41, "PBEsol": -1.17, "LDA": -1.63, "HSE06": -1.14}, {"member": "n = 3 (Hf26Lu6O61)", "note": "In every method the polar cell lies 38 to 39% of the way from the pure phase to the tetragonal phase, so its piezoelectric constants can be far from an undistorted one's. Of two searches for the stress-free polar phase, before any neutral vacancy was added, the less distorted cell was kept, which lay 39% of the way to another phase or variant. The other, at 44%, was 16 meV per formula unit lower in r²SCAN+rVV10.", "r²SCAN": 0.49, "PBEsol": 0.74, "HSE06": 0.6}]}, {"quantity": "the tetragonal phase's mean static permittivity", "methods_and_checks": ["DFT, for one domain at 0 K, from structures that the learned potential PET-MAD proposed. Each functional has its own relaxations. Against measurements, the static permittivity of stress-free cells in r²SCAN+rVV10 had errors of −31 to +145% (8 values) in HfO2 and its alloys and −11 to +27% (6 values) in ZrO2 and its alloys."], "members": [{"member": "n = 0 (Hf32O64)", "r²SCAN+rVV10": 79.6, "r²SCAN": 122.1, "PBEsol": 85.4, "LDA": 56.2, "HSE06": 81.3}, {"member": "n = 1 (Hf30Lu2O63)", "note": "In r²SCAN the tetragonal cell has distorted with the cell's own period, and only 50% of the Hf and Zr that could have eight bonds keep them. That can halve its permittivity. The other methods are in a less distorted form.", "r²SCAN+rVV10": 56.5, "r²SCAN": 37.2, "PBEsol": 60.1, "LDA": 43.0, "HSE06": 110.0}, {"member": "n = 2 (Hf28Lu4O62)", "note": "In r²SCAN+rVV10, r²SCAN, PBEsol and HSE06 the tetragonal cell has distorted with the cell's own period, and only 14 to 71% of the Hf and Zr that could have eight bonds keep them. That can halve its permittivity.", "r²SCAN+rVV10": 36.0, "r²SCAN": 24.7, "PBEsol": 39.3, "LDA": 36.9, "HSE06": 24.7}, {"member": "n = 3 (Hf26Lu6O61)", "note": "In r²SCAN+rVV10 it's nearer to the cubic phase than to the tetragonal one. In every method the tetragonal cell has distorted with the cell's own period, and only 49 to 62% of the Hf and Zr that could have eight bonds keep them. That can halve its permittivity.", "r²SCAN+rVV10": 26.5, "r²SCAN": 27.9, "PBEsol": 28.2, "LDA": 26.8, "HSE06": 26.8}], "agreement": {"margin": 0.6, "all methods": {"on_each_member's_sign": {"agree": 4, "disagree": 0}, "on_each_pair's_order": {"agree": 4, "disagree": 2}}, "r²SCAN against r²SCAN+rVV10": {"on_each_member's_sign": {"agree": 4, "disagree": 0}, "on_each_pair's_order": {"agree": 5, "disagree": 1}, "mean_difference": 3.33, "mean_absolute_difference_as_percent_of_the_mean_size": 37.5, "mean_absolute_difference_in_changes_between_members_as_percent_of_their_mean_size": 110.2}, "PBEsol against r²SCAN+rVV10": {"on_each_member's_sign": {"agree": 4, "disagree": 0}, "on_each_pair's_order": {"agree": 6, "disagree": 0}, "mean_difference": 3.6, "mean_absolute_difference_as_percent_of_the_mean_size": 7.3, "mean_absolute_difference_in_changes_between_members_as_percent_of_their_mean_size": 7.0}, "LDA against r²SCAN+rVV10": {"on_each_member's_sign": {"agree": 4, "disagree": 0}, "on_each_pair's_order": {"agree": 6, "disagree": 0}, "mean_difference": -8.92, "mean_absolute_difference_as_percent_of_the_mean_size": 19.2, "mean_absolute_difference_in_changes_between_members_as_percent_of_their_mean_size": 48.2}, "HSE06 against r²SCAN+rVV10": {"on_each_member's_sign": {"agree": 4, "disagree": 0}, "on_each_pair's_order": {"agree": 4, "disagree": 2}, "mean_difference": 11.1, "mean_absolute_difference_as_percent_of_the_mean_size": 33.6, "mean_absolute_difference_in_changes_between_members_as_percent_of_their_mean_size": 108.9}}}, {"quantity": "the monoclinic phase's mean static permittivity", "methods_and_checks": ["DFT, for one domain at 0 K, from structures that the learned potential PET-MAD proposed. Each functional has its own relaxations. Against measurements, the static permittivity of stress-free cells in r²SCAN+rVV10 had errors of −31 to +145% (8 values) in HfO2 and its alloys and −11 to +27% (6 values) in ZrO2 and its alloys."], "members": [{"member": "n = 0 (Hf32O64)", "r²SCAN+rVV10": 17.3, "r²SCAN": 17.6, "PBEsol": 18.2, "LDA": 17.5, "HSE06": 17.0}, {"member": "n = 1 (Hf30Lu2O63)", "r²SCAN+rVV10": 17.0, "r²SCAN": 17.4, "PBEsol": 17.9, "LDA": 17.1, "HSE06": 16.7}, {"member": "n = 2 (Hf28Lu4O62)", "r²SCAN+rVV10": 16.4, "r²SCAN": 16.8, "PBEsol": 17.4, "LDA": 16.6, "HSE06": 16.3}, {"member": "n = 3 (Hf26Lu6O61)", "r²SCAN+rVV10": 16.3, "r²SCAN": 16.6, "PBEsol": 17.1, "LDA": 16.4, "HSE06": 16.0}], "agreement": {"margin": 0.2, "all methods": {"on_each_member's_sign": {"agree": 4, "disagree": 0}, "on_each_pair's_order": {"agree": 4, "disagree": 0, "too_close_to_tell": 2}}, "r²SCAN against r²SCAN+rVV10": {"on_each_member's_sign": {"agree": 4, "disagree": 0}, "on_each_pair's_order": {"agree": 4, "disagree": 0, "too_close_to_tell": 2}, "mean_difference": 0.35, "mean_absolute_difference_as_percent_of_the_mean_size": 2.1, "mean_absolute_difference_in_changes_between_members_as_percent_of_their_mean_size": 11.1}, "PBEsol against r²SCAN+rVV10": {"on_each_member's_sign": {"agree": 4, "disagree": 0}, "on_each_pair's_order": {"agree": 5, "disagree": 0, "too_close_to_tell": 1}, "mean_difference": 0.9, "mean_absolute_difference_as_percent_of_the_mean_size": 5.4, "mean_absolute_difference_in_changes_between_members_as_percent_of_their_mean_size": 16.7}, "LDA against r²SCAN+rVV10": {"on_each_member's_sign": {"agree": 4, "disagree": 0}, "on_each_pair's_order": {"agree": 5, "disagree": 0, "too_close_to_tell": 1}, "mean_difference": 0.15, "mean_absolute_difference_as_percent_of_the_mean_size": 0.9, "mean_absolute_difference_in_changes_between_members_as_percent_of_their_mean_size": 11.1}, "HSE06 against r²SCAN+rVV10": {"on_each_member's_sign": {"agree": 4, "disagree": 0}, "on_each_pair's_order": {"agree": 5, "disagree": 0, "too_close_to_tell": 1}, "mean_difference": -0.25, "mean_absolute_difference_as_percent_of_the_mean_size": 1.5, "mean_absolute_difference_in_changes_between_members_as_percent_of_their_mean_size": 16.7}}}]}